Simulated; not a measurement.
{"formula": "Ca3PtAl3Sn2", "space_group": "P-62m", "property": "Bader charges", "method": {"name": "r²SCAN, with Bader's analysis of the density", "program": "our DFT code", "known_error": "In our tests on over 100 crystals, our DFT code's and VASP's mean charges of an element differed by 0.01 e in the median, and by about 0.3 e at most, in perchlorates, where our DFT code's match a calculation with all the electrons."}, "notes": ["A Bader charge is not an oxidation state: in a salt it's usually smaller, and in an alloy it also counts how the atoms share the space.", "Our own script averages the atoms' charges, and gives any maximum of the density on a bond between two like atoms of a non-metal or metalloid to those atoms.", "Electrons between the atoms, as in an electride, count as an atom's unless the density has a maximum there.", "The values leave out spin–orbit coupling."], "structure": {"cell": {"a": 7.258, "c": 4.439}, "sites": [["Ca", "3f", 0.4104, 0, 0], ["Pt", "1a", 0, 0, 0], ["Al", "3g", 0.7805, 0, 0.5], ["Sn", "2d", "1/3", "2/3", 0.5]], "relaxed_in": "r²SCAN", "starting_structure": "a calculated one from the Alexandria database"}, "values": {"mean_charges_e": {"Ca": 1.34, "Pt": -3.31, "Al": 0.98, "Sn": -1.82}, "mean_basin_volumes_Å3": {"Ca": 13.9, "Pt": 38.7, "Al": 14.8, "Sn": 38.9}}, "ground_state": {"method": "r²SCAN", "program": "our DFT code", "energy_above_hull_meV_per_atom": 82, "magnetic_order": "none"}, "run_times": {"this_property": ["Our DFT code, r²SCAN single point with Bader charges (9 atoms, 539 k-points): 23 s on 4 vCPUs (AMD EPYC)."]}}